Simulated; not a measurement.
{"formula": "AlOF", "space_group": "P4_12_12", "property": "orbital make-up of the electronic states", "method": {"name": "r²SCAN, with Löwdin's projections of the states", "program": "our DFT code", "known_error": "In our tests on 61 crystals, our DFT code and VASP agreed within 0.05 eV on a centre and 1 point on a share nine times in ten, but another choice of orbitals often changes a share by 10 to 60% of itself, and typically moves a centre by 0.1 eV, or by 0.3 for an early metal's d and 0.7 for a metal's p."}, "notes": ["Our DFT code projects the states on free atoms' orbitals, made orthogonal by Löwdin's method, and our own script averages over energy, so counts and shares are approximate.", "A shell's centre is the mean energy of the middle 80% of its filled states, over all its element's atoms, and its marks are the means around their 10% and 90% points. Its count includes its share of the bonds, so a formally empty shell has one too.", "What a shell has below the lowest energy that is counted, as in the 2s bands of N, O and F, is left out, so its count can be short.", "Energies are from the valence-band top, and states are counted down to −12 eV. A shell may have gaps between its marks, so its centre is a mean and needn't be a level. Weight in a distant band can pull a mark far out, and the centre too.", "The shares of the highest filled and the lowest empty state are means over any states that are degenerate with them. Those within 0.3 eV can differ, since a flatter band nearby can outweigh that state.", "The remaining notes are on the crystal's structure and ground state.", "The gap in r²SCAN is typically 20 to 30% too narrow, by our tests."], "caution": "Some of these results are doubtful; see the notes after them.", "values": {"filled_shells": {"Al 3p": {"electrons_per_atom": 0.6, "centre_eV": -4.2, "lower_mark_eV": -6.1, "upper_mark_eV": -1.9}, "O 2p": {"electrons_per_atom": 5.2, "centre_eV": -2.36, "lower_mark_eV": -5.4, "upper_mark_eV": -0.6}, "F 2p": {"electrons_per_atom": 5.6, "centre_eV": -4.67, "lower_mark_eV": -6.3, "upper_mark_eV": -2.6}}, "shares_within_0.3_eV_of_the_valence_band_top_percent": {"O 2p": 93, "F 2p": 4, "Al 3p": 2, "the rest": 1}, "shares_within_0.3_eV_of_the_conduction_band_bottom_percent": {"Al 3p": 6, "O 2p": 1, "F 2p": 1, "the rest": 92}, "shares_of_the_highest_filled_state_percent": {"O 2p": 95, "F 2p": 3, "Al 3p": 1, "the rest": 1}, "shares_of_the_lowest_empty_state_percent": {"F 2p": 1, "the rest": 99}}, "structure": {"cell": {"a": 4.78, "c": 5.314}, "sites": [["Al", "4a", 0.0677, 0.0677, 0], ["O", "4a", 0.3295, 0.3295, 0], ["F", "4a", 0.6787, 0.6787, 0]], "relaxed_in": "r²SCAN", "starting_structure": "a calculated one from the Open Quantum Materials Database"}, "ground_state": {"method": "r²SCAN", "program": "our DFT code", "energy_above_hull_meV_per_atom": 61, "magnetic_order": "none"}, "notes_on_the_results": {"notes": ["The rest of the states lies in shells that aren't named, such as most elements' outer s, or in no orbital, as between the atoms. At the conduction-band bottom it is so large that the named shells are a poor description.", "The remaining notes are on the crystal's structure and ground state.", "Another structure of this formula, one from the Materials Project in space group Pnma, lies 27 meV per atom below the crystal."]}, "run_times": {"this_property": ["Our DFT code, r²SCAN single point with density of states (12 atoms, 180 k-points, 1,584-point k-mesh for the density of states): 7 s on 16 vCPUs (AMD EPYC)."]}}